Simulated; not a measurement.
{"formula": "CuCl", "space_group": "F-43m", "property": "the band gap in the modified Becke–Johnson potential, a semilocal stand-in for a hybrid", "method": {"name": "the mBJ potential, starting from the crystal as relaxed in r²SCAN", "program": "VASP 6.6.1", "run_in": "mBJ", "in_general": "Tran and Blaha's potential (2009) is made for gaps. It is self-consistent on the ground state's structure and magnetic order, without spin–orbit coupling. In our tests against measured gaps, it erred by 0.2 eV without bias for 29 common s–p semiconductors, where r²SCAN was 0.55 too low. mBJ averaged 0.7 too low for wide-gap insulators, 0.4 for empty d shells and 1.3 for copper(I). Open d shells can be far off. VASP gives the potential and its levels, and our own scripts find the band edges.", "caveats": ["The authors of mBJ fitted its two parameters to the measured band gaps of 23 solids, and this crystal may have been among them."]}, "structure": {"cell": {"a": 5.357}, "sites": [["Cu", "4a", 0, 0, 0], ["Cl", "4c", 0.25, 0.25, 0.25]], "relaxed_in": "r²SCAN", "starting_structure": "a measured one from the Crystallography Open Database"}, "values": {"band_gap_in_mBJ_in_eV": 1.77, "excess_of_the_least_direct_gap_over_the_band_gap_in_mBJ_in_eV": 0}, "notes_on_the_results": {"notes": ["Band gap in mBJ, by VASP, on the structure that r²SCAN gave: 1.77 eV, direct, at Γ.", "The potential's strength c, which follows from the cell's mean of |∇ρ|/ρ, is 1.34. Becke and Johnson's own potential has c = 1.", "Band gap in r²SCAN itself, by our DFT code in the ground state: 0.97 eV, direct, at Γ."]}, "run_times": {"this_calculation": ["VASP, mBJ ground state and band-edge search (2 atoms, 8×8×8 k-mesh): 1.8 min on 16 vCPUs (AMD EPYC)."]}}